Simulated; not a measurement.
{"title": "First ligand exchange, on amorphous InGaZnO₄ with 6.9 OH per nm²: Sn(tBu)(NMe₂)₃ binds at O–H and loses NMe₂ as HNMe₂", "sort": "first ligand exchange", "process": "Steps of this sort occur in a precursor's half-cycle of atomic layer deposition. These molecules and this surface are one of many combinations that were calculated for comparison, and need not be a working process.", "equation": "O–H* + Sn(tBu)(NMe₂)₃ → O–Sn(tBu)(NMe₂)₂* + HNMe₂", "notation": "A star marks what is bound to the surface. tBu is tert-butyl and NMe₂ is dimethylamido.", "surface": "amorphous InGaZnO₄ with 6.9 OH per nm²", "molecules": ["Sn(tBu)(NMe₂)₃, (tert-butyl)tris(dimethylamido)tin", "HNMe₂, dimethylamine"], "series": [{"series": "on several surfaces: Sn(tBu)(NMe₂)₃ binds at X–H and loses NMe₂ as HNMe₂", "what_changes": "the surface", "here": "amorphous InGaZnO₄ with 6.9 OH per nm²"}, {"series": "on amorphous InGaZnO₄ with 6.9 OH per nm²: a precursor of Sn binds at O–H and loses NMe₂ as HNMe₂", "what_changes": "the rest of the precursor", "here": "Sn(tBu)(NMe₂)₃"}], "method": {"slab": "The slab was cut from a glass that the learned potential PET-MAD-S 1.6 quenched from the melt, and that r²SCAN+rVV10 relaxed to zero stress. Its lower part is held, and carries three split water molecules. That potential placed the water, and annealed the slab, and r²SCAN+rVV10 then chose among several forms. This is one patch of 1.2 nm² of one glass, whose sites differ from each other and from other patches'. For this record DFT relaxed all but the 49 held atoms of the slab's 105 (Ga₁₂In₁₂Zn₁₂H₁₄O₅₅), in a periodic cell of 10.83 by 10.76 Å at 88° (1.16 nm²) that is 30 Å high. Any DFT that went into making the slab beforehand, as for its lattice constants, was done in our DFT code, another plane-wave PAW code.", "dft": "Plane-wave PAW DFT in VASP 6.6.1, with a cutoff of 500 eV, the Γ point alone, Gaussian smearing of 0.01 eV and a dipole correction. Each gas is one molecule in a box, at the same cutoff. The PAW datasets are VASP's C_GW_new, Ga_d, H_GW, In_d, N_GW_new, O_GW_new, Sn_d and Zn_GW, whose projectors are applied in real space on slabs. Structures were converged on r²SCAN+rVV10's own forces, to 0.03 eV/Å unless a doubt says otherwise, by our optimiser, in which a learned potential only chooses the next point. Each energy is then a single point from a fresh start, with its total moment held at a whole number. Where a closed shell on a slab had orbitals that polarise easily, or a narrow gap, a start with opposed moments was tried too, and a triplet if that won, if the gap was narrow or, in r²SCAN+rVV10, if one atom had filled and empty levels close together. A molecule with a small gap was tried at other total moments. Other methods began from r²SCAN+rVV10's moments, and on a slab kept an open shell's total. The lowest state is given, and that search can miss a lower one. The values in HSE06-D3(BJ), rev-vdW-DF2 and RPBE are such single points on r²SCAN+rVV10's structures, and not those methods' own minima or saddles. RPBE has no dispersion term, so can put a state that dispersion binds, as it does a large adsorbed molecule, far too high. Short launches in RPBE start each run, seed its spins, and print the charges of r²SCAN+rVV10's orbitals, which they then hold still. Their energies and forces, of which VASP can warn, aren't used.", "search": "Paths were searched with the potential PET-MAD (PET-MAD-S 1.6, learned from r²SCAN without spin), with D3(BJ) added. From 32 choices of reacting atoms it relaxed 224 poses with the bonds half made, tried to climb from 32 of them to saddles, and drove the bonds from 20 other starts, and found 39 paths, repeats included. The choices were of these sorts: at an OH bonded to one Ga, with that group's own hydrogen; at an OH bonded to two Zn, with that group's own hydrogen; at an OH bonded to one Ga and one In, with that group's own hydrogen; at an OH bonded to one Ga, with the proton of a neighbour, an OH bonded to one Ga; at an OH bonded to two Zn, with the proton of a neighbour, an OH bonded to one In and one Zn; at an OH bonded to one Ga, with the proton of a neighbour, an OH bonded to two Zn; at an OH bonded to one Ga and one In, with the proton of a neighbour, an OH bonded to one Ga and one In; at an OH bonded to one Ga and one In, with that group's own hydrogen, from a start that also touches an OH bonded to two Zn; and 3 more. A second learned potential made 192 further searches for saddles and relaxed 200 poses of the adsorbed gas. 4 of the lowest paths were then tried in DFT. The record gives one that runs downhill from the gas if there is one, and otherwise the lowest, preferring those without side reactions. Each saddle has a negative curvature in DFT, and was followed down on both sides. A lower path, or another reaction altogether, may exist. Any barrier between the gas and the path's start wasn't searched for in DFT.", "zero_point_terms": "They are harmonic, from the vibrations of 16 atoms at and around the reacting bonds, with all the others held. Each is for r²SCAN+rVV10's own states, and needn't suit a method whose value is between others. None is given for a value whose free molecule isn't wholly among those atoms. DFT's are from central differences of 0.03 Å, which soften the turning of an X–H, so that a free H₂'s or HF's reads up to about 200i cm⁻¹. "}, "known_errors": ["This sort of step missed our check against measurements. Against 4 measured apparent activation energies, of silanes with silica's OH and of water with Al–CH₃, with zero-point terms added, r²SCAN+rVV10 was off by 0.27 eV on average (31% of their mean size), and too low in 2. On the same structures the error was 0.26 eV (30%) in HSE06-D3(BJ), 0.28 eV (33%) in rev-vdW-DF2, 0.48 eV (56%) in RPBE. Of 5 differences over 0.3 eV between those cases, r²SCAN+rVV10 had the right sign in 3, and was off by 0.45 eV (55%) on average. One reference was measured in supercritical CO₂, and one is our slope through two measured rates. No barrier of a metal precursor, or on a nitride, was checked. As a rough test of energies, one molecule's ligand exchanges in r²SCAN+rVV10 released this share of a whole cycle's measured heat, which includes the film's condensation: 72% for Al₂O₃. These checks, and any counts of repeated searches, are from calculations in our DFT code, another code. On our DFT code's structures for 81 cases, VASP's barriers and energies differed from that code's by a mean 0.016 eV in r²SCAN+rVV10 (1.4% of their mean size), by 0.009 eV or less in HSE06-D3(BJ) and RPBE (under 1%), and by 0.031 eV in rev-vdW-DF2 (3%). In the 38 quickest of 64 cases that were repeated whole, r²SCAN+rVV10's values differed by a median 0.013 eV (1%). But three of those searches ended with another path or site, and had values up to fourfold, or 1.5 eV, apart.", "In 97 random steps of this kind, searched with one potential, a second search with twice the tries found a path more than 0.1 eV lower, or one with no barrier, in 16, where barriers averaged 0.9 eV. Three slower ones hadn't ended, and neither search can find a mechanism that wasn't among its routes.", "In our DFT code, a finer k-mesh moved barriers and reaction energies by under 0.01 eV on average (under 1%), and by 0.17 eV at most.", "Energies are electronic ones, extrapolated to no smearing, with no zero-point, thermal or entropy terms and no spin–orbit coupling. They hold for this slab and coverage, and the slab's size wasn't varied for this case."], "doubts": ["Some of these results are doubtful; see the notes after them."], "reacting_bonds": {"site_and_mechanism": "at an OH bonded to one Ga, with that group's own hydrogen", "bonds_to_form": ["H102–N121", "Sn106–O66"], "bonds_to_break": ["O66–H102"], "bonds_free_to_break_or_stay": ["Sn106–N121"]}, "outcome": "One saddle was found on the path. The path's largest rise is from the path's end to the products apart.", "values": [{"quantity": "barrier", "definition": "The energy of the saddle less that of the adsorbed complex. The path itself starts 0.34 eV above the latter, and no barrier between those two was calculated.", "eV": {"r²SCAN+rVV10": 0.42, "HSE06-D3(BJ)": 0.36, "rev-vdW-DF2": 0.39, "RPBE": 0.51}, "agreement": "The slab's 3 methods with dispersion span 0.06 eV, or 14% of r²SCAN+rVV10's value.", "zero_point_term_to_add_eV": {"r²SCAN+rVV10": -0.08}}, {"quantity": "saddle's energy from the gas", "definition": "The energy of the saddle less that of the reactants apart. It's negative where the saddle lies below the gas's level.", "eV": {"r²SCAN+rVV10": -1.56, "HSE06-D3(BJ)": -1.41, "rev-vdW-DF2": -1.31, "RPBE": 1.06}, "agreement": "The slab's 3 methods with dispersion agree on the sign, and span 0.25 eV, or 16% of r²SCAN+rVV10's value. RPBE, without dispersion, has the opposite sign to r²SCAN+rVV10."}, {"quantity": "reverse barrier", "definition": "The energy of the saddle less that of the path's end.", "eV": {"r²SCAN+rVV10": 0.84, "HSE06-D3(BJ)": 0.82, "rev-vdW-DF2": 0.78, "RPBE": 0.74}, "agreement": "The slab's 3 methods with dispersion span 0.06 eV, or 7% of r²SCAN+rVV10's value.", "zero_point_term_to_add_eV": {"r²SCAN+rVV10": -0.11}}, {"quantity": "largest rise", "definition": "Each method's own largest rise from one state to a later one, between the reactants and the products, among the states that it calculated. In r²SCAN+rVV10 it's from the path's end to the products apart.", "eV": {"r²SCAN+rVV10": 0.58, "HSE06-D3(BJ)": 0.61, "rev-vdW-DF2": 0.57, "RPBE": 1.06}, "agreement": "The slab's 3 methods with dispersion span 0.04 eV, or 7% of r²SCAN+rVV10's value.", "zero_point_term_to_add_eV": {"r²SCAN+rVV10": -0.02}}, {"quantity": "adsorption energy", "definition": "The energy of the adsorbed complex less that of the reactants apart. It's negative where the gas binds, before it reacts. Only places near the reacting sites were searched.", "eV": {"r²SCAN+rVV10": -1.98, "HSE06-D3(BJ)": -1.77, "rev-vdW-DF2": -1.7, "RPBE": 0.55}, "agreement": "The slab's 3 methods with dispersion agree on the sign, and span 0.28 eV, or 14% of r²SCAN+rVV10's value. RPBE, without dispersion, has the opposite sign to r²SCAN+rVV10."}, {"quantity": "reaction energy", "definition": "The energy of the products apart less that of the reactants apart. It's negative where the step releases energy. The surface after was relaxed from this path's end, and may not be in its lowest form.", "eV": {"r²SCAN+rVV10": -1.82, "HSE06-D3(BJ)": -1.62, "rev-vdW-DF2": -1.52, "RPBE": 0.33}, "agreement": "The slab's 3 methods with dispersion agree on the sign, and span 0.30 eV, or 16% of r²SCAN+rVV10's value. RPBE, without dispersion, has the opposite sign to r²SCAN+rVV10."}, {"quantity": "reaction energy to the lowest product found", "definition": "The same equation's energy, to the lowest product of a separate search over sites and conformers, which a learned potential proposed and DFT relaxed. No path to that product was calculated. This case's series take this value. Its route or site, before it relaxed: at an OH bonded to one Ga and one In, with that group's own hydrogen, from a start that also touches an O atom bonded to two Ga and one Zn. In it O69 is bonded to Zn73, Ga84 and Sn106; O82 is bonded to Ga84, Sn106 and In63; Sn106 is bonded to O82, N139, O69, C108 and N130.", "eV": {"r²SCAN+rVV10": -2.28, "HSE06-D3(BJ)": -2.14, "rev-vdW-DF2": -1.99, "RPBE": -0.61}, "agreement": "The slab's 3 methods with dispersion agree on the sign, and span 0.29 eV, or 13% of r²SCAN+rVV10's value. RPBE, without dispersion, has the same sign as r²SCAN+rVV10."}, {"quantity": "reaction energy before anything leaves", "definition": "The energy of the path's end less that of the reactants apart.", "eV": {"r²SCAN+rVV10": -2.4, "HSE06-D3(BJ)": -2.23, "rev-vdW-DF2": -2.08, "RPBE": 0.32}, "agreement": "The slab's 3 methods with dispersion agree on the sign, and span 0.32 eV, or 13% of r²SCAN+rVV10's value. RPBE, without dispersion, has the opposite sign to r²SCAN+rVV10."}, {"quantity": "desorption energy of what leaves", "definition": "The energy of the products apart less that of the path's end. It includes the surface's relaxation afterwards, and no barrier to it was searched for.", "eV": {"r²SCAN+rVV10": 0.58, "HSE06-D3(BJ)": 0.61, "rev-vdW-DF2": 0.57, "RPBE": 0.01}, "agreement": "The slab's 3 methods with dispersion agree on the sign, and span 0.04 eV, or 7% of r²SCAN+rVV10's value.", "zero_point_term_to_add_eV": {"r²SCAN+rVV10": -0.02}}], "rate_constants": {"about": "log₁₀ of rates in s⁻¹ over one saddle at one site, by harmonic transition-state theory. Each takes its method's energies, and r²SCAN+rVV10's quantum vibrations of the atoms that the zero-point terms cover, with those under 50 cm⁻¹ raised to that. The spread is that of the methods with dispersion. It isn't the whole error, since tunnelling, other paths, anharmonic motion and the other atoms' entropy are left out. None is given where a barrier is too low for the theory, or from a molecule that the method binds by under 3kT. They haven't been checked against measurements, and aren't rates of growth or etching.", "tables": [{"of": "From the adsorbed complex over the saddle. The molecule can desorb instead, so this doesn't rank gases by how readily they react. Another stretch of the step rises by more than this barrier, so the whole step can be slower.", "rates": [{"celsius": 100, "log10_per_second": {"r²SCAN+rVV10": 8.3, "HSE06-D3(BJ)": 9.1, "rev-vdW-DF2": 8.7, "RPBE": null}, "spread_in_decades": 0.8}, {"celsius": 200, "log10_per_second": {"r²SCAN+rVV10": 9.3, "HSE06-D3(BJ)": 9.9, "rev-vdW-DF2": 9.6, "RPBE": null}, "spread_in_decades": 0.6}, {"celsius": 300, "log10_per_second": {"r²SCAN+rVV10": 10.0, "HSE06-D3(BJ)": 10.5, "rev-vdW-DF2": 10.2, "RPBE": null}, "spread_in_decades": 0.5}, {"celsius": 400, "log10_per_second": {"r²SCAN+rVV10": 10.4, "HSE06-D3(BJ)": 10.8, "rev-vdW-DF2": 10.6, "RPBE": null}, "spread_in_decades": 0.4}]}, {"of": "Backwards from the path's end over the saddle. The molecule can desorb instead, so this doesn't rank gases by how readily they react.", "rates": [{"celsius": 100, "log10_per_second": {"r²SCAN+rVV10": 1.7, "HSE06-D3(BJ)": 1.8, "rev-vdW-DF2": 2.5, "RPBE": null}, "spread_in_decades": 0.8}, {"celsius": 200, "log10_per_second": {"r²SCAN+rVV10": 3.7, "HSE06-D3(BJ)": 3.9, "rev-vdW-DF2": 4.4, "RPBE": null}, "spread_in_decades": 0.7}, {"celsius": 300, "log10_per_second": {"r²SCAN+rVV10": 5.1, "HSE06-D3(BJ)": 5.2, "rev-vdW-DF2": 5.6, "RPBE": null}, "spread_in_decades": 0.5}, {"celsius": 400, "log10_per_second": {"r²SCAN+rVV10": 6.0, "HSE06-D3(BJ)": 6.1, "rev-vdW-DF2": 6.5, "RPBE": null}, "spread_in_decades": 0.5}]}]}, "notes": ["HSE06-D3(BJ)'s exact exchange is on VASP's coarser grid (PRECFOCK = Fast). "], "states": {"about": "All of these are r²SCAN+rVV10's, unless a key names another method. An atom's number is its place in the cell, and a bonded neighbour is any atom within about 1.3 times the sum of the covalent radii, which at a saddle can be a mere contact. Energies count from the surface before the step, with any arriving gas far away. An imaginary wavenumber is from DFT's curvature along a direction that the optimiser's model gave, so its size is roughly a lower limit. Stiff vibrations are the harmonic ones above 1300 cm⁻¹, of the atoms around the reacting bonds alone. A slab's gap and edges are those of the whole thin slab at its k-points, surface states and underside included, so they aren't the material's own. Where a molecule has no bound empty level, its LUMO is a state of its box. The dipole is the whole cell's, and is positive where its positive end is on top. Bader's charges are from VASP's smooth valence density, in basins that critic2 found, and in tests lay up to 0.23 e from those of our DFT code (about 6% of Si's, and 10% of H's). ", "in_order": [{"state": "the surface before the step", "is": "a minimum", "lengths_Å": {"O66–H102": 0.97}, "stiff_vibrations_per_cm": [3694], "bonded_neighbours_Å": {"O66": "H102 0.97, Ga81 1.79", "H102": "O66 0.97"}, "bader_charges_e": {"O66": -1.27, "H102": 0.64}, "gap_eV": {"r²SCAN+rVV10": 1.87, "HSE06-D3(BJ)": 3.0}, "band_edges_from_the_vacuum_eV": {"r²SCAN+rVV10": {"highest_filled": -5.87, "lowest_empty": -4.0}, "HSE06-D3(BJ)": {"highest_filled": -6.69, "lowest_empty": -3.68}}, "dipole_e_Å": -0.35}, {"state": "the arriving gas", "is": "a molecule of SnC₁₀H₂₇N₃", "lengths_Å": {"Sn106–N121": 2.04}, "bonded_neighbours_Å": {"Sn106": "N130 2.03, N121 2.04, N139 2.05, C108 2.19", "N121": "C120 1.45, C122 1.45, Sn106 2.04"}, "bader_charges_e": {"Sn106": 1.91, "N121": -1.28}, "homo_lumo_gap_eV": {"r²SCAN+rVV10": 4.03, "HSE06-D3(BJ)": 4.74}}, {"state": "the adsorbed complex", "is": "a minimum off the path, the lowest that was found with the gas whole, which may lie at another site", "energy_eV": -1.98, "lengths_Å": {"Sn106–N121": 2.08, "N139–Ga81": 2.04, "Sn106–O66": 2.21}, "bonded_neighbours_Å": {"O66": "H102 0.97, Ga81 1.97, Sn106 2.21", "Ga81": "O67 1.86, O79 1.88, O66 1.97, O69 2.01, N139 2.04", "Sn106": "N121 2.08, N130 2.15, N139 2.25, O66 2.21, C108 2.29", "N121": "C122 1.46, C120 1.47, Sn106 2.08", "N139": "C140 1.47, C138 1.48, Ga81 2.04, Sn106 2.25"}, "bader_charges_e": {"O66": -1.34, "Ga81": 1.9, "Sn106": 1.96, "N121": -1.25, "N139": -1.22, "sum over the atoms from the gas": 0.2}, "gap_eV": {"r²SCAN+rVV10": 1.57, "HSE06-D3(BJ)": 2.46}, "dipole_e_Å": 0.18, "other_bonds_since_the_reactants": "Ga81–N139 formed"}, {"state": "the path's start", "is": "a minimum", "energy_eV": -1.65, "lengths_Å": {"H102–N121": 1.84, "Sn106–O66": 2.47, "O66–H102": 0.99, "Sn106–N121": 2.12}}, {"state": "the saddle", "is": "a saddle", "energy_eV": -1.56, "lengths_Å": {"H102–N121": 1.38, "Sn106–O66": 2.24, "O66–H102": 1.12, "Sn106–N121": 2.22}, "angles_deg": {"O66–H102–N121": 141, "Sn106–N121–H102": 75, "H102–O66–Sn106": 79, "N121–Sn106–O66": 64}, "imaginary_wavenumber_per_cm": 469, "bonded_neighbours_Å": {"O66": "H102 1.12, Ga81 1.79, Sn106 2.24", "H102": "O66 1.12", "Sn106": "N139 2.09, N130 2.11, N121 2.22, O66 2.24, C108 2.25", "N121": "C122 1.45, C120 1.46, Sn106 2.22"}, "bader_charges_e": {"O66": -1.31, "H102": 0.6, "Sn106": 1.96, "N121": -1.24}, "gap_eV": {"r²SCAN+rVV10": 1.32, "HSE06-D3(BJ)": 2.2}, "dipole_e_Å": 0.06}, {"state": "the path's end", "is": "a minimum", "energy_eV": -2.4, "lengths_Å": {"H102–N121": 1.02, "Sn106–O66": 1.95, "O66–H102": 3.36, "Sn106–N121": 4.36}, "bonded_neighbours_Å": {"O66": "Ga81 1.80, Sn106 1.95", "H102": "N121 1.02", "Sn106": "O66 1.95, N130 2.09, N139 2.15, C108 2.20", "N121": "H102 1.02, C122 1.45, C120 1.45"}, "bader_charges_e": {"O66": -1.24, "H102": 0.48, "Sn106": 1.91, "N121": -1.19}, "gap_eV": {"r²SCAN+rVV10": 1.54, "HSE06-D3(BJ)": 2.57}, "dipole_e_Å": 0.1, "other_bonds_since_the_reactants": "Ga70–N139 formed"}, {"state": "the surface after the step", "is": "a minimum", "lengths_Å": {"Sn106–O66": 1.95}, "bonded_neighbours_Å": {"O66": "Ga81 1.80, Sn106 1.95", "Sn106": "O66 1.95, N130 2.09, N139 2.14, C108 2.20"}, "bader_charges_e": {"O66": -1.24, "Sn106": 1.91}, "gap_eV": {"r²SCAN+rVV10": 1.85, "HSE06-D3(BJ)": 2.97}, "band_edges_from_the_vacuum_eV": {"r²SCAN+rVV10": {"highest_filled": -4.95, "lowest_empty": -3.1}, "HSE06-D3(BJ)": {"highest_filled": -5.76, "lowest_empty": -2.79}}, "dipole_e_Å": 0.21, "other_bonds_since_the_reactants": "Ga70–N139 formed"}, {"state": "the leaving gas", "is": "a molecule of C₂H₇N", "lengths_Å": {"H102–N121": 1.01}, "bonded_neighbours_Å": {"H102": "N121 1.01", "N121": "H102 1.01, C122 1.45, C120 1.45"}, "bader_charges_e": {"H102": 0.39, "N121": -1.14}, "homo_lumo_gap_eV": {"r²SCAN+rVV10": 5.13, "HSE06-D3(BJ)": 5.61}}]}, "structures": {"about": "Positions in Å of the reacting groups and the atoms that hold them, with the vacuum along +z. The slab is periodic in its plane, so two bonded atoms may be printed a cell apart. The minima and saddles are r²SCAN+rVV10's.", "the path's start": "O66 7.47 6.02 18.12; Ga70 8.40 3.40 15.07; Ga81 8.59 6.39 16.75; H102 7.80 6.11 19.04; Sn106 5.88 4.43 19.14; C107 3.30 2.66 19.55; C108 4.41 3.28 20.39; C109 5.18 2.17 21.11; C110 3.80 4.21 21.44; H111 3.67 1.95 18.80; H112 2.61 2.11 20.20; H113 2.71 3.42 19.02; H114 5.98 2.56 21.74; H115 4.48 1.63 21.78; H116 5.60 1.44 20.42; H117 3.13 3.63 22.09; H118 3.21 5.02 21.01; H119 4.56 4.66 22.09; C120 6.26 6.89 20.88; N121 6.90 5.62 20.57; C122 7.42 4.98 21.76; H123 5.37 6.80 21.52; H124 5.97 7.41 19.96; H125 6.97 7.55 21.41; H126 7.91 4.03 21.51; H127 6.65 4.77 22.53; H128 8.17 5.62 22.24; C129 3.54 6.11 18.22; N130 4.60 5.25 17.67; C131 5.19 5.93 16.52; H132 3.04 5.62 19.06; H133 2.78 6.29 17.45; H134 3.92 7.09 18.54; H135 4.43 6.05 15.74; H136 6.00 5.33 16.09; H137 5.58 6.92 16.77; C138 8.54 3.02 18.76; N139 7.19 3.10 18.24; C140 6.68 1.78 17.93; H141 8.92 4.02 19.01; H142 9.21 2.58 18.01; H143 8.62 2.39 19.67; H144 6.74 1.07 18.77; H145 5.64 1.84 17.59; H146 7.24 1.34 17.09", "the saddle": "O66 7.53 5.98 18.14; Ga70 8.39 3.40 15.09; Ga81 8.60 6.38 16.77; H102 7.55 6.29 19.22; Sn106 5.98 4.61 19.01; C107 3.56 2.75 19.71; C108 4.64 3.53 20.45; C109 5.52 2.57 21.25; C110 3.99 4.51 21.42; H111 3.97 2.00 19.02; H112 2.93 2.22 20.43; H113 2.90 3.40 19.13; H114 6.28 3.10 21.83; H115 4.90 2.01 21.96; H116 6.03 1.84 20.62; H117 3.37 3.95 22.14; H118 3.33 5.23 20.93; H119 4.73 5.07 22.00; C120 6.06 7.33 20.61; N121 6.85 6.12 20.40; C122 7.53 5.68 21.60; H123 5.19 7.18 21.25; H124 5.72 7.72 19.64; H125 6.69 8.11 21.07; H126 8.15 4.81 21.39; H127 6.85 5.43 22.42; H128 8.20 6.48 21.97; C129 3.50 6.12 18.11; N130 4.60 5.31 17.57; C131 5.18 6.02 16.42; H132 3.00 5.60 18.93; H133 2.75 6.29 17.32; H134 3.83 7.11 18.46; H135 4.42 6.14 15.64; H136 6.00 5.44 15.98; H137 5.56 7.01 16.69; C138 8.55 3.03 18.74; N139 7.22 3.16 18.16; C140 6.65 1.85 17.92; H141 8.98 4.03 18.91; H142 9.21 2.49 18.04; H143 8.57 2.48 19.70; H144 6.60 1.20 18.82; H145 5.64 1.94 17.51; H146 7.24 1.31 17.16", "the path's end": "O66 7.79 6.12 18.35; Ga70 8.39 3.38 15.36; Ga81 8.70 6.46 16.84; H102 5.91 8.88 18.67; Sn106 6.53 4.64 18.52; C107 4.70 3.34 20.61; C108 5.96 4.19 20.60; C109 7.08 3.46 21.33; C110 5.73 5.55 21.25; H111 4.84 2.37 20.13; H112 4.41 3.15 21.65; H113 3.85 3.83 20.13; H114 8.03 4.01 21.30; H115 6.79 3.36 22.38; H116 7.24 2.45 20.94; H117 5.43 5.39 22.30; H118 4.95 6.14 20.76; H119 6.63 6.17 21.25; C120 5.02 9.84 20.19; N121 5.88 8.79 19.68; C122 7.23 8.91 20.19; H123 4.86 9.72 21.27; H124 4.05 9.81 19.69; H125 5.45 10.86 20.03; H126 7.86 8.13 19.74; H127 7.24 8.77 21.28; H128 7.69 9.90 19.99; C129 3.89 6.02 18.12; N130 4.88 5.23 17.37; C131 5.35 6.05 16.23; H132 3.45 5.43 18.93; H133 3.07 6.30 17.44; H134 4.31 6.95 18.54; H135 4.51 6.24 15.55; H136 6.12 5.53 15.65; H137 5.73 7.02 16.57; C138 8.96 3.02 18.36; N139 7.71 3.12 17.56; C140 6.96 1.85 17.70; H141 9.44 4.00 18.40; H142 9.64 2.31 17.88; H143 8.77 2.68 19.38; H144 6.81 1.58 18.76; H145 5.99 1.93 17.21; H146 7.50 1.02 17.23"}, "notes_on_the_results": {"doubts": ["One of the potential's lowest adsorbed complexes reacted as DFT relaxed it, by this step or another, so there may be a way with no barrier, or a deeper well before the saddle."]}, "run_times": ["search for the step's paths with the learned potential PET-MAD and D3(BJ) (146 atoms): 10,337 s on 16 vCPUs (AMD EPYC).", "first guesses at the step's saddles with the learned potential PET-MAD and D3(BJ) (146 atoms): 739 s on 16 vCPUs (AMD EPYC).", "searches for saddles and their ends with a learned potential, and not DFT, 3 runs (146 atoms): 37 to 280 s each on one shared H100.", "turning groups about their bonds, with no energies: 4 s on 4 vCPUs (AMD EPYC).", "relaxations with a learned potential, and not DFT, 2 runs (136 to 146 atoms): 39 to 60 s each on one shared H100.", "checks of the proposed structures with the learned potential PET-MAD and D3(BJ), 2 runs (146 atoms): 83 to 464 s each on 8 vCPUs (AMD EPYC).", "r²SCAN+rVV10 relaxation in VASP, with the learned potential PET-MAD choosing the steps, 10 runs (105 to 146 atoms): 792 to 27,272 s each on 32 vCPUs (AMD EPYC, Intel Xeon).", "r²SCAN+rVV10 single point in VASP, after a rough start in RPBE, 13 runs (105 to 146 atoms): 679 to 1,362 s each on 32 vCPUs (AMD EPYC, Intel Xeon).", "r²SCAN+rVV10 relaxation of a molecule in VASP, with the learned potential PET-MAD choosing the steps, 3 runs (10 to 41 atoms): 109 to 3,556 s each on 8 vCPUs (AMD EPYC, Intel Xeon).", "r²SCAN+rVV10 single point of a molecule in VASP, after a rough start in RPBE, 3 runs (10 to 41 atoms): 119 to 515 s each on 8 vCPUs (AMD EPYC).", "r²SCAN+rVV10 search for saddles and their ends in VASP, with the learned potential PET-MAD choosing the steps (146 atoms): 25,302 s on 32 vCPUs (AMD EPYC).", "search for the lowest product with the learned potential PET-MAD and D3(BJ) (146 atoms): 689 s on 16 vCPUs (Intel Xeon).", "rev-vdW-DF2 single point in VASP, after a rough start in RPBE, 6 runs (105 to 146 atoms): 525 to 1,306 s each on 16 vCPUs (AMD EPYC, Intel Xeon).", "RPBE single point in VASP, after a rough start in RPBE, 6 runs (105 to 146 atoms): 434 to 2,184 s each on 16 vCPUs (AMD EPYC, Intel Xeon).", "HSE06-D3(BJ) single point in VASP, after a rough start in RPBE, 6 runs (105 to 146 atoms): 1,238 to 4,546 s each on 32 vCPUs (AMD EPYC, Intel Xeon).", "rev-vdW-DF2 single point of a molecule in VASP, after a rough start in RPBE, 2 runs (10 to 41 atoms): 49 to 1,823 s each on 8 vCPUs (AMD EPYC).", "RPBE single point of a molecule in VASP, after a rough start in RPBE, 2 runs (10 to 41 atoms): 40 to 452 s each on 8 vCPUs (AMD EPYC).", "HSE06-D3(BJ) single point of a molecule in VASP, after a rough start in RPBE, 2 runs (10 to 41 atoms): 54 to 233 s each on 8 vCPUs (AMD EPYC, Intel Xeon).", "r²SCAN+rVV10 force constants by finite differences in VASP, 5 runs (105 to 146 atoms): 4,978 to 21,053 s each on 32 vCPUs (AMD EPYC).", "r²SCAN+rVV10 force constants by finite differences in VASP, 2 runs (10 to 41 atoms): 2,364 to 10,606 s each on 8 vCPUs (AMD EPYC)."]}